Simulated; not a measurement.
{"formula": "Sr3FeN3", "space_group": "Cmcm", "property": "band gap and magnetic moments under pressure", "method": {"name": "r²SCAN, from cells of slightly less and more volume with the shape and atoms relaxed, at 0 K", "program": "dft", "known_error": "In our tests of r²SCAN on nine mostly stiff crystals without moments, the gap's dE/d ln V was on average 1.0 eV from the measured one and its dE/dP 7 meV per GPa, though a soft crystal's error per GPa can be many times that, and those tests say nothing of a magnet's slopes."}, "notes": ["The remaining notes are on the crystal's structure and ground state.", "r²SCAN can choose the wrong magnetic order, or give one to a crystal that really has none."], "caution": "Some of these results are doubtful; see the notes after them.", "values": {"gap_slope_with_pressure_meV_per_GPa": -4.6, "gap_slope_with_log_volume_eV": 0.35, "least_direct_gap_slope_with_log_volume_eV": 0.35, "log_moment_slope_with_log_volume": 0.27, "hydrostatic_bulk_modulus_GPa": 76.0}, "structure": {"cell": {"a": 8.924, "b": 10.508, "c": 5.365}, "sites": [["Sr", "4c", 0, 0.1089, 0.25], ["Sr", "8g", 0.2132, 0.3797, 0.25], ["Fe", "4c", 0, 0.6999, 0.25], ["N", "4c", 0, 0.8727, 0.25], ["N", "8g", 0.1887, 0.6365, 0.25]], "relaxed_in": "r²SCAN", "starting_structure": "a guess, made by putting other elements into a known structure and scaling its cell"}, "ground_state": {"method": "r²SCAN", "program": "dft", "energy_above_hull_meV_per_atom": 55, "band_gap_eV": 0.39, "magnetic_order": "antiferromagnetic"}, "notes_on_the_results": {"notes": ["With 1% less and more volume (steps of 0.01 in ln V), and the shape and atoms relaxed, in the same magnetic order, the pressure changes by +0.78 and −0.74 GPa, which is a bulk modulus of 76.0 GPa. Each 1% of volume changes a by 0.38%, b by 0.33% and c by 0.29%.", "The r²SCAN gap changes by −4 meV when squeezed and by +3 meV when stretched, so dE/d ln V is 0.35 eV and dE/dP is −4.6 meV per GPa.", "The gap stays direct, so the least direct gap has nearly the same slope.", "The integral of the spin density's size, which is 0.49 μB per atom, changes by −0.27% when squeezed and by +0.27% when stretched, so d ln m/d ln V is 0.27.", "A slope of under 1 eV in the volume is within the method's error, so even its sign is unsure.", "The remaining notes are on the crystal's structure and ground state.", "The crystal lies 55 meV per atom above another structure of this formula, one from the Materials Project in space group P6_3/m.", "Without a U, the gap in r²SCAN of a compound with moments on an open d shell can be several times too narrow."]}, "run_times": {"this_property": ["r²SCAN relaxation in a fixed cell, 7 runs (28 atoms, 96 k-points, spin-polarised): from 22 s (1 step) to 2.0 min (4 steps) on 16 vCPUs, summing to 6.6 min.", "r²SCAN single point with band energies, 3 runs (28 atoms, 96 k-points, bands at 46 k-points, spin-polarised): 26 to 37 s each on 16 vCPUs (AMD EPYC), summing to 97 s.", "Together these used 2.2 vCPU-hours."]}}